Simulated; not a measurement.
{"formula": "BiPS4", "space_group": "Ibca", "property": "infrared spectrum", "method": {"name": "r²SCAN+rVV10, from the harmonic vibrations at Γ and the Born charges, with the response to a field in r²SCAN", "program": "dft", "known_error": "In our tests of r²SCAN on 200 measured infrared and Raman lines of 41 crystals, half of the frequencies were within 1.6% and nine in ten within 7%, soft ones worst, but no intensity was compared with a measurement."}, "notes": ["By symmetry, the optical modes are 16Ag + 18B1g + 19B2g + 19B3g, seen in Raman spectra alone; 17B1u + 18B2u + 18B3u, seen in infrared spectra alone; and 16Au, seen in neither.", "Only a few kinds of bond are examined in naming a mode's motion, so it may also stretch others.", "The lines are at their harmonic, transverse frequencies, and a negative one is imaginary. Stability away from Γ wasn't calculated. Intensities are areas, averaged over directions and for a mole of the formula as it's written. A relative one has the largest as 100, and is null where symmetry forbids the line. Brackets give the direction of the field that is absorbed. Only the main shares of the kinetic energy are given.", "The values leave out spin–orbit coupling.", "The remaining notes are on the crystal's structure and ground state.", "Without spin–orbit coupling, the gap in r²SCAN+rVV10 of a compound of Pb, Bi or Po can be far wider than the real one, as it is in PbTe and Bi₂Te₃.", "With spin–orbit coupling a gap in r²SCAN+rVV10 is usually too narrow, so it needn't be nearer the real one than the gap without."], "caution": "Some of these results are doubtful; see the notes after them.", "structure": {"cell": {"a": 11.058, "b": 10.6, "c": 19.535}, "sites": [["Bi", "8e", 0, 0.25, 0.1059], ["Bi", "8e", 0, 0.25, 0.3624], ["P", "8c", 0.0366, 0, 0.25], ["P", "8d", 0.25, 0.2814, 0], ["S", "16f", 0.0707, 0.0046, 0.6646], ["S", "16f", 0.0958, 0.1108, 0.4964], ["S", "16f", 0.1409, 0.1584, 0.2578], ["S", "16f", 0.2404, 0.1738, 0.0864]], "relaxed_in": "r²SCAN+rVV10", "starting_structure": "a measured one from the Crystallography Open Database"}, "values": {"infrared_active_lines": 53, "strongest_line_cm-1": 547, "its_intensity_km_per_mol": 372, "total_intensity_km_per_mol": 3050, "highest_polar_longitudinal_frequency_cm-1": 579, "lines": [{"frequency_cm-1": -14, "symmetry": "B2g", "relative_intensity": null, "raman_active": true, "kinetic_energy": "Bi 88%"}, {"frequency_cm-1": 10, "symmetry": "B2u (∥ b)", "relative_intensity": 3, "raman_active": false, "kinetic_energy": "Bi 86%"}, {"frequency_cm-1": 15, "symmetry": "B3g", "relative_intensity": null, "raman_active": true, "kinetic_energy": "Bi 90%"}, {"frequency_cm-1": 17, "symmetry": "B3u (∥ a)", "relative_intensity": 20, "raman_active": false, "kinetic_energy": "Bi 80%, S 16%", "motion": "stretches Bi–S"}, {"frequency_cm-1": 25, "symmetry": "B2g", "relative_intensity": null, "raman_active": true, "kinetic_energy": "Bi 67%, S 32%"}, {"frequency_cm-1": 25, "symmetry": "B2u (∥ b)", "relative_intensity": 0, "raman_active": false, "kinetic_energy": "S 52%, Bi 45%"}, {"frequency_cm-1": 35, "symmetry": "B3g", "relative_intensity": null, "raman_active": true, "kinetic_energy": "Bi 90%"}, {"frequency_cm-1": 37, "symmetry": "B1g", "relative_intensity": null, "raman_active": true, "kinetic_energy": "Bi 82%, S 15%"}, {"frequency_cm-1": 37, "symmetry": "B3u (∥ a)", "relative_intensity": 0, "raman_active": false, "kinetic_energy": "Bi 70%, S 27%"}, {"frequency_cm-1": 41, "symmetry": "B1g", "relative_intensity": null, "raman_active": true, "kinetic_energy": "Bi 72%, S 23%"}, {"frequency_cm-1": 44, "symmetry": "B2g", "relative_intensity": null, "raman_active": true, "kinetic_energy": "Bi 72%, S 24%"}, {"frequency_cm-1": 44, "symmetry": "B3g", "relative_intensity": null, "raman_active": true, "kinetic_energy": "Bi 76%, S 19%"}, {"frequency_cm-1": 46, "symmetry": "B1u (∥ c)", "relative_intensity": 1, "raman_active": false, "kinetic_energy": "Bi 82%"}, {"frequency_cm-1": 48, "symmetry": "Ag", "relative_intensity": null, "raman_active": true, "kinetic_energy": "Bi 98%"}, {"frequency_cm-1": 51, "symmetry": "B2g", "relative_intensity": null, "raman_active": true, "kinetic_energy": "S 69%, Bi 21%"}, {"frequency_cm-1": 60, "symmetry": "B3u (∥ a)", "relative_intensity": 33, "raman_active": false, "kinetic_energy": "S 49%, Bi 44%"}, {"frequency_cm-1": 63, "symmetry": "B2u (∥ b)", "relative_intensity": 24, "raman_active": false, "kinetic_energy": "S 46%, Bi 42%"}, {"frequency_cm-1": 66, "symmetry": "B3g", "relative_intensity": null, "raman_active": true, "kinetic_energy": "S 77%, P 17%", "motion": "shifts PS₄ groups"}, {"frequency_cm-1": 68, "symmetry": "Au", "relative_intensity": null, "raman_active": false, "kinetic_energy": "Bi 89%"}, {"frequency_cm-1": 71, "symmetry": "B2g", "relative_intensity": null, "raman_active": true, "kinetic_energy": "S 48%, Bi 47%"}, {"frequency_cm-1": 71, "symmetry": "B2u (∥ b)", "relative_intensity": 11, "raman_active": false, "kinetic_energy": "Bi 46%, S 42%"}, {"frequency_cm-1": 73, "symmetry": "Au", "relative_intensity": null, "raman_active": false, "kinetic_energy": "Bi 69%, S 25%"}, {"frequency_cm-1": 77, "symmetry": "B1u (∥ c)", "relative_intensity": 47, "raman_active": false, "kinetic_energy": "S 56%, Bi 35%"}, {"frequency_cm-1": 77, "symmetry": "B3g", "relative_intensity": null, "raman_active": true, "kinetic_energy": "Bi 68%, S 30%"}, {"frequency_cm-1": 79, "symmetry": "Au", "relative_intensity": null, "raman_active": false, "kinetic_energy": "S 54%, Bi 28%, P 18%", "motion": "shifts PS₄ groups"}, {"frequency_cm-1": 80, "symmetry": "B3u (∥ a)", "relative_intensity": 0, "raman_active": false, "kinetic_energy": "Bi 81%, S 18%"}, {"frequency_cm-1": 81, "symmetry": "B2u (∥ b)", "relative_intensity": 21, "raman_active": false, "kinetic_energy": "Bi 73%, S 24%"}, {"frequency_cm-1": 82, "symmetry": "B1g", "relative_intensity": null, "raman_active": true, "kinetic_energy": "S 77%, Bi 16%"}, {"frequency_cm-1": 82, "symmetry": "B2g", "relative_intensity": null, "raman_active": true, "kinetic_energy": "S 55%, Bi 38%"}, {"frequency_cm-1": 84, "symmetry": "Ag", "relative_intensity": null, "raman_active": true, "kinetic_energy": "Bi 82%, S 16%"}, {"frequency_cm-1": 86, "symmetry": "B3g", "relative_intensity": null, "raman_active": true, "kinetic_energy": "S 91%", "motion": "turns PS₄ groups"}, {"frequency_cm-1": 88, "symmetry": "B2u (∥ b)", "relative_intensity": 26, "raman_active": false, "kinetic_energy": "S 87%", "motion": "stretches Bi–S"}, {"frequency_cm-1": 91, "symmetry": "B1u (∥ c)", "relative_intensity": 16, "raman_active": false, "kinetic_energy": "S 86%", "motion": "turns PS₄ groups"}, {"frequency_cm-1": 95, "symmetry": "Ag", "relative_intensity": null, "raman_active": true, "kinetic_energy": "S 72%, P 21%", "motion": "shifts PS₄ groups"}, {"frequency_cm-1": 96, "symmetry": "B3g", "relative_intensity": null, "raman_active": true, "kinetic_energy": "S 89%", "motion": "turns PS₄ groups"}, {"frequency_cm-1": 97, "symmetry": "B3u (∥ a)", "relative_intensity": 4, "raman_active": false, "kinetic_energy": "S 81%"}, {"frequency_cm-1": 97, "symmetry": "B1g", "relative_intensity": null, "raman_active": true, "kinetic_energy": "S 95%", "motion": "turns PS₄ groups"}, {"frequency_cm-1": 103, "symmetry": "B3u (∥ a)", "relative_intensity": 16, "raman_active": false, "kinetic_energy": "S 78%", "motion": "stretches Bi–S"}, {"frequency_cm-1": 107, "symmetry": "B3u (∥ a)", "relative_intensity": 0, "raman_active": false, "kinetic_energy": "S 87%", "motion": "turns PS₄ groups"}, {"frequency_cm-1": 108, "symmetry": "B2g", "relative_intensity": null, "raman_active": true, "kinetic_energy": "S 58%, Bi 26%, P 15%"}, {"frequency_cm-1": 109, "symmetry": "B1g", "relative_intensity": null, "raman_active": true, "kinetic_energy": "S 79%", "motion": "stretches Bi–S"}, {"frequency_cm-1": 113, "symmetry": "Au", "relative_intensity": null, "raman_active": false, "kinetic_energy": "S 72%, P 26%", "motion": "shifts PS₄ groups"}, {"frequency_cm-1": 115, "symmetry": "Ag", "relative_intensity": null, "raman_active": true, "kinetic_energy": "S 77%, P 23%", "motion": "shifts PS₄ groups"}, {"frequency_cm-1": 115, "symmetry": "B1u (∥ c)", "relative_intensity": 5, "raman_active": false, "kinetic_energy": "S 92%", "motion": "turns PS₄ groups"}, {"frequency_cm-1": 116, "symmetry": "B3g", "relative_intensity": null, "raman_active": true, "kinetic_energy": "S 73%, Bi 16%", "motion": "shifts PS₄ groups"}, {"frequency_cm-1": 120, "symmetry": "B1g", "relative_intensity": null, "raman_active": true, "kinetic_energy": "S 84%", "motion": "shifts PS₄ groups"}, {"frequency_cm-1": 125, "symmetry": "B3u (∥ a)", "relative_intensity": 32, "raman_active": false, "kinetic_energy": "S 67%, Bi 27%", "motion": "shifts PS₄ groups"}, {"frequency_cm-1": 125, "symmetry": "B1u (∥ c)", "relative_intensity": 4, "raman_active": false, "kinetic_energy": "S 88%"}, {"frequency_cm-1": 125, "symmetry": "B2g", "relative_intensity": null, "raman_active": true, "kinetic_energy": "S 83%"}, {"frequency_cm-1": 126, "symmetry": "B2u (∥ b)", "relative_intensity": 13, "raman_active": false, "kinetic_energy": "S 75%, Bi 21%"}, {"frequency_cm-1": 135, "symmetry": "B3g", "relative_intensity": null, "raman_active": true, "kinetic_energy": "S 65%, Bi 20%, P 15%", "motion": "shifts PS₄ groups"}, {"frequency_cm-1": 138, "symmetry": "Au", "relative_intensity": null, "raman_active": false, "kinetic_energy": "S 96%"}, {"frequency_cm-1": 138, "symmetry": "Ag", "relative_intensity": null, "raman_active": true, "kinetic_energy": "S 95%"}, {"frequency_cm-1": 139, "symmetry": "B2g", "relative_intensity": null, "raman_active": true, "kinetic_energy": "S 82%", "motion": "stretches Bi–S"}, {"frequency_cm-1": 142, "symmetry": "B2u (∥ b)", "relative_intensity": 0, "raman_active": false, "kinetic_energy": "S 82%", "motion": "turns PS₄ groups"}, {"frequency_cm-1": 146, "symmetry": "B3g", "relative_intensity": null, "raman_active": true, "kinetic_energy": "S 81%", "motion": "stretches Bi–S"}, {"frequency_cm-1": 149, "symmetry": "B1u (∥ c)", "relative_intensity": 2, "raman_active": false, "kinetic_energy": "S 75%, P 19%", "motion": "shifts PS₄ groups"}, {"frequency_cm-1": 152, "symmetry": "B3u (∥ a)", "relative_intensity": 0, "raman_active": false, "kinetic_energy": "S 82%", "motion": "stretches Bi–S"}, {"frequency_cm-1": 158, "symmetry": "B2g", "relative_intensity": null, "raman_active": true, "kinetic_energy": "S 85%", "motion": "stretches Bi–S"}, {"frequency_cm-1": 160, "symmetry": "B1g", "relative_intensity": null, "raman_active": true, "kinetic_energy": "S 74%, P 20%", "motion": "shifts PS₄ groups"}, {"frequency_cm-1": 162, "symmetry": "B1u (∥ c)", "relative_intensity": 3, "raman_active": false, "kinetic_energy": "S 72%, P 25%", "motion": "shifts PS₄ groups"}, {"frequency_cm-1": 165, "symmetry": "B2u (∥ b)", "relative_intensity": 3, "raman_active": false, "kinetic_energy": "S 86%", "motion": "stretches Bi–S"}, {"frequency_cm-1": 168, "symmetry": "Ag", "relative_intensity": null, "raman_active": true, "kinetic_energy": "S 99%", "motion": "turns PS₄ groups"}, {"frequency_cm-1": 169, "symmetry": "B1g", "relative_intensity": null, "raman_active": true, "kinetic_energy": "S 76%, P 20%", "motion": "shifts PS₄ groups"}, {"frequency_cm-1": 170, "symmetry": "Au", "relative_intensity": null, "raman_active": false, "kinetic_energy": "S 97%", "motion": "stretches Bi–S"}, {"frequency_cm-1": 172, "symmetry": "B2g", "relative_intensity": null, "raman_active": true, "kinetic_energy": "S 86%", "motion": "stretches Bi–S"}, {"frequency_cm-1": 174, "symmetry": "B3u (∥ a)", "relative_intensity": 0, "raman_active": false, "kinetic_energy": "S 94%", "motion": "bends PS₄ groups"}, {"frequency_cm-1": 179, "symmetry": "B2u (∥ b)", "relative_intensity": 0, "raman_active": false, "kinetic_energy": "S 93%", "motion": "bends PS₄ groups"}, {"frequency_cm-1": 179, "symmetry": "B3g", "relative_intensity": null, "raman_active": true, "kinetic_energy": "S 94%", "motion": "bends PS₄ groups"}, {"frequency_cm-1": 186, "symmetry": "Au", "relative_intensity": null, "raman_active": false, "kinetic_energy": "S 89%", "motion": "bends PS₄ groups"}, {"frequency_cm-1": 192, "symmetry": "B1u (∥ c)", "relative_intensity": 6, "raman_active": false, "kinetic_energy": "S 96%", "motion": "turns PS₄ groups"}, {"frequency_cm-1": 197, "symmetry": "B1g", "relative_intensity": null, "raman_active": true, "kinetic_energy": "S 86%", "motion": "turns PS₄ groups"}, {"frequency_cm-1": 197, "symmetry": "B1u (∥ c)", "relative_intensity": 3, "raman_active": false, "kinetic_energy": "S 83%, P 15%", "motion": "turns PS₄ groups"}, {"frequency_cm-1": 199, "symmetry": "B1g", "relative_intensity": null, "raman_active": true, "kinetic_energy": "S 88%", "motion": "turns PS₄ groups"}, {"frequency_cm-1": 202, "symmetry": "Ag", "relative_intensity": null, "raman_active": true, "kinetic_energy": "S 87%", "motion": "bends PS₄ groups"}, {"frequency_cm-1": 209, "symmetry": "Au", "relative_intensity": null, "raman_active": false, "kinetic_energy": "S 92%", "motion": "bends PS₄ groups"}, {"frequency_cm-1": 215, "symmetry": "Ag", "relative_intensity": null, "raman_active": true, "kinetic_energy": "S 89%", "motion": "bends PS₄ groups"}, {"frequency_cm-1": 225, "symmetry": "B3u (∥ a)", "relative_intensity": 0, "raman_active": false, "kinetic_energy": "S 90%", "motion": "bends PS₄ groups"}, {"frequency_cm-1": 225, "symmetry": "B3g", "relative_intensity": null, "raman_active": true, "kinetic_energy": "S 89%", "motion": "bends PS₄ groups"}, {"frequency_cm-1": 227, "symmetry": "B2u (∥ b)", "relative_intensity": 0, "raman_active": false, "kinetic_energy": "S 91%", "motion": "bends PS₄ groups"}, {"frequency_cm-1": 229, "symmetry": "B2g", "relative_intensity": null, "raman_active": true, "kinetic_energy": "S 93%", "motion": "bends PS₄ groups"}, {"frequency_cm-1": 237, "symmetry": "Ag", "relative_intensity": null, "raman_active": true, "kinetic_energy": "S 96%", "motion": "bends PS₄ groups"}, {"frequency_cm-1": 250, "symmetry": "Au", "relative_intensity": null, "raman_active": false, "kinetic_energy": "S 96%", "motion": "bends PS₄ groups"}, {"frequency_cm-1": 250, "symmetry": "B2u (∥ b)", "relative_intensity": 8, "raman_active": false, "kinetic_energy": "S 90%", "motion": "bends PS₄ groups"}, {"frequency_cm-1": 252, "symmetry": "Ag", "relative_intensity": null, "raman_active": true, "kinetic_energy": "S 93%", "motion": "bends PS₄ groups"}, {"frequency_cm-1": 254, "symmetry": "B2g", "relative_intensity": null, "raman_active": true, "kinetic_energy": "S 90%", "motion": "bends PS₄ groups"}, {"frequency_cm-1": 255, "symmetry": "Au", "relative_intensity": null, "raman_active": false, "kinetic_energy": "S 95%", "motion": "bends PS₄ groups"}, {"frequency_cm-1": 258, "symmetry": "B1u (∥ c)", "relative_intensity": 45, "raman_active": false, "kinetic_energy": "S 85%, P 15%", "motion": "bends PS₄ groups"}, {"frequency_cm-1": 259, "symmetry": "B3u (∥ a)", "relative_intensity": 30, "raman_active": false, "kinetic_energy": "S 88%", "motion": "bends PS₄ groups"}, {"frequency_cm-1": 261, "symmetry": "B1g", "relative_intensity": null, "raman_active": true, "kinetic_energy": "S 88%", "motion": "bends PS₄ groups"}, {"frequency_cm-1": 261, "symmetry": "B3g", "relative_intensity": null, "raman_active": true, "kinetic_energy": "S 87%", "motion": "bends PS₄ groups"}, {"frequency_cm-1": 264, "symmetry": "B2u (∥ b)", "relative_intensity": 11, "raman_active": false, "kinetic_energy": "S 88%", "motion": "bends PS₄ groups"}, {"frequency_cm-1": 265, "symmetry": "B2g", "relative_intensity": null, "raman_active": true, "kinetic_energy": "S 86%", "motion": "bends PS₄ groups"}, {"frequency_cm-1": 266, "symmetry": "Ag", "relative_intensity": null, "raman_active": true, "kinetic_energy": "S 96%", "motion": "bends PS₄ groups"}, {"frequency_cm-1": 269, "symmetry": "B1g", "relative_intensity": null, "raman_active": true, "kinetic_energy": "S 86%", "motion": "bends PS₄ groups"}, {"frequency_cm-1": 272, "symmetry": "Au", "relative_intensity": null, "raman_active": false, "kinetic_energy": "S 98%", "motion": "bends PS₄ groups"}, {"frequency_cm-1": 273, "symmetry": "B3u (∥ a)", "relative_intensity": 1, "raman_active": false, "kinetic_energy": "S 93%", "motion": "bends PS₄ groups"}, {"frequency_cm-1": 273, "symmetry": "B1u (∥ c)", "relative_intensity": 0, "raman_active": false, "kinetic_energy": "S 91%", "motion": "bends PS₄ groups"}, {"frequency_cm-1": 277, "symmetry": "B3g", "relative_intensity": null, "raman_active": true, "kinetic_energy": "S 93%", "motion": "bends PS₄ groups"}, {"frequency_cm-1": 283, "symmetry": "B3u (∥ a)", "relative_intensity": 22, "raman_active": false, "kinetic_energy": "S 81%, P 18%", "motion": "bends PS₄ groups"}, {"frequency_cm-1": 285, "symmetry": "B2u (∥ b)", "relative_intensity": 39, "raman_active": false, "kinetic_energy": "S 80%, P 19%", "motion": "bends PS₄ groups"}, {"frequency_cm-1": 286, "symmetry": "Au", "relative_intensity": null, "raman_active": false, "kinetic_energy": "S 97%", "motion": "bends PS₄ groups"}, {"frequency_cm-1": 286, "symmetry": "B3g", "relative_intensity": null, "raman_active": true, "kinetic_energy": "S 79%, P 21%", "motion": "bends PS₄ groups"}, {"frequency_cm-1": 292, "symmetry": "Ag", "relative_intensity": null, "raman_active": true, "kinetic_energy": "S 97%", "motion": "bends PS₄ groups"}, {"frequency_cm-1": 296, "symmetry": "B2g", "relative_intensity": null, "raman_active": true, "kinetic_energy": "S 80%, P 20%", "motion": "bends PS₄ groups"}, {"frequency_cm-1": 300, "symmetry": "B1u (∥ c)", "relative_intensity": 0, "raman_active": false, "kinetic_energy": "S 88%", "motion": "bends PS₄ groups"}, {"frequency_cm-1": 307, "symmetry": "B1g", "relative_intensity": null, "raman_active": true, "kinetic_energy": "S 90%", "motion": "bends PS₄ groups"}, {"frequency_cm-1": 310, "symmetry": "B1u (∥ c)", "relative_intensity": 7, "raman_active": false, "kinetic_energy": "S 93%", "motion": "bends PS₄ groups"}, {"frequency_cm-1": 316, "symmetry": "B1g", "relative_intensity": null, "raman_active": true, "kinetic_energy": "S 90%", "motion": "bends PS₄ groups"}, {"frequency_cm-1": 414, "symmetry": "Au", "relative_intensity": null, "raman_active": false, "kinetic_energy": "S 100%", "motion": "stretches P–S symmetrically"}, {"frequency_cm-1": 415, "symmetry": "Ag", "relative_intensity": null, "raman_active": true, "kinetic_energy": "S 100%", "motion": "stretches P–S symmetrically"}, {"frequency_cm-1": 416, "symmetry": "B2u (∥ b)", "relative_intensity": 0, "raman_active": false, "kinetic_energy": "S 100%", "motion": "stretches P–S symmetrically"}, {"frequency_cm-1": 418, "symmetry": "B3u (∥ a)", "relative_intensity": 0, "raman_active": false, "kinetic_energy": "S 100%", "motion": "stretches P–S symmetrically"}, {"frequency_cm-1": 418, "symmetry": "Au", "relative_intensity": null, "raman_active": false, "kinetic_energy": "S 100%", "motion": "stretches P–S symmetrically"}, {"frequency_cm-1": 419, "symmetry": "B2g", "relative_intensity": null, "raman_active": true, "kinetic_energy": "S 100%", "motion": "stretches P–S symmetrically"}, {"frequency_cm-1": 423, "symmetry": "Ag", "relative_intensity": null, "raman_active": true, "kinetic_energy": "S 100%", "motion": "stretches P–S symmetrically"}, {"frequency_cm-1": 423, "symmetry": "B3g", "relative_intensity": null, "raman_active": true, "kinetic_energy": "S 100%", "motion": "stretches P–S symmetrically"}, {"frequency_cm-1": 531, "symmetry": "B3u (∥ a)", "relative_intensity": 74, "raman_active": false, "kinetic_energy": "P 63%, S 37%", "motion": "stretches P–S antisymmetrically"}, {"frequency_cm-1": 532, "symmetry": "B2u (∥ b)", "relative_intensity": 2, "raman_active": false, "kinetic_energy": "P 60%, S 39%", "motion": "stretches P–S antisymmetrically"}, {"frequency_cm-1": 532, "symmetry": "B2g", "relative_intensity": null, "raman_active": true, "kinetic_energy": "P 61%, S 39%", "motion": "stretches P–S antisymmetrically"}, {"frequency_cm-1": 532, "symmetry": "B3g", "relative_intensity": null, "raman_active": true, "kinetic_energy": "P 63%, S 37%", "motion": "stretches P–S antisymmetrically"}, {"frequency_cm-1": 536, "symmetry": "B1g", "relative_intensity": null, "raman_active": true, "kinetic_energy": "P 64%, S 36%", "motion": "stretches P–S antisymmetrically"}, {"frequency_cm-1": 537, "symmetry": "B1u (∥ c)", "relative_intensity": 24, "raman_active": false, "kinetic_energy": "P 63%, S 36%", "motion": "stretches P–S antisymmetrically"}, {"frequency_cm-1": 539, "symmetry": "Ag", "relative_intensity": null, "raman_active": true, "kinetic_energy": "P 59%, S 41%", "motion": "stretches P–S antisymmetrically"}, {"frequency_cm-1": 540, "symmetry": "B2u (∥ b)", "relative_intensity": 12, "raman_active": false, "kinetic_energy": "P 60%, S 39%", "motion": "stretches P–S antisymmetrically"}, {"frequency_cm-1": 542, "symmetry": "B2g", "relative_intensity": null, "raman_active": true, "kinetic_energy": "P 59%, S 41%", "motion": "stretches P–S antisymmetrically"}, {"frequency_cm-1": 545, "symmetry": "B3g", "relative_intensity": null, "raman_active": true, "kinetic_energy": "P 62%, S 38%", "motion": "stretches P–S antisymmetrically"}, {"frequency_cm-1": 545, "symmetry": "Au", "relative_intensity": null, "raman_active": false, "kinetic_energy": "P 60%, S 40%", "motion": "stretches P–S antisymmetrically"}, {"frequency_cm-1": 545, "symmetry": "B3u (∥ a)", "relative_intensity": 9, "raman_active": false, "kinetic_energy": "P 61%, S 39%", "motion": "stretches P–S antisymmetrically"}, {"frequency_cm-1": 547, "symmetry": "B1u (∥ c)", "relative_intensity": 100, "raman_active": false, "kinetic_energy": "P 63%, S 37%", "motion": "stretches P–S antisymmetrically"}, {"frequency_cm-1": 550, "symmetry": "B3u (∥ a)", "relative_intensity": 23, "raman_active": false, "kinetic_energy": "P 61%, S 39%", "motion": "stretches P–S antisymmetrically"}, {"frequency_cm-1": 550, "symmetry": "B2u (∥ b)", "relative_intensity": 78, "raman_active": false, "kinetic_energy": "P 62%, S 37%", "motion": "stretches P–S antisymmetrically"}, {"frequency_cm-1": 551, "symmetry": "B1g", "relative_intensity": null, "raman_active": true, "kinetic_energy": "P 62%, S 38%", "motion": "stretches P–S antisymmetrically"}, {"frequency_cm-1": 551, "symmetry": "Ag", "relative_intensity": null, "raman_active": true, "kinetic_energy": "P 60%, S 40%", "motion": "stretches P–S antisymmetrically"}, {"frequency_cm-1": 554, "symmetry": "Au", "relative_intensity": null, "raman_active": false, "kinetic_energy": "P 60%, S 40%", "motion": "stretches P–S antisymmetrically"}, {"frequency_cm-1": 554, "symmetry": "B2g", "relative_intensity": null, "raman_active": true, "kinetic_energy": "P 62%, S 38%", "motion": "stretches P–S antisymmetrically"}, {"frequency_cm-1": 556, "symmetry": "B3g", "relative_intensity": null, "raman_active": true, "kinetic_energy": "P 59%, S 40%", "motion": "stretches P–S antisymmetrically"}, {"frequency_cm-1": 560, "symmetry": "B1u (∥ c)", "relative_intensity": 41, "raman_active": false, "kinetic_energy": "P 64%, S 36%", "motion": "stretches P–S antisymmetrically"}, {"frequency_cm-1": 565, "symmetry": "B1g", "relative_intensity": null, "raman_active": true, "kinetic_energy": "P 64%, S 36%", "motion": "stretches P–S antisymmetrically"}, {"frequency_cm-1": 575, "symmetry": "B1u (∥ c)", "relative_intensity": 0, "raman_active": false, "kinetic_energy": "P 63%, S 37%", "motion": "stretches P–S antisymmetrically"}, {"frequency_cm-1": 576, "symmetry": "B1g", "relative_intensity": null, "raman_active": true, "kinetic_energy": "P 63%, S 37%", "motion": "stretches P–S antisymmetrically"}]}, "ground_state": {"method": "r²SCAN+rVV10", "program": "dft", "energy_above_hull_meV_per_atom": 0, "magnetic_order": "none"}, "notes_on_the_results": {"notes": ["The Born charges, as means over directions and each element's atoms, are 5.26 for Bi, 2.55 for P and −1.95 for S. A line's dipole needn't follow from the mean Born charges, since their principal values run from 0.88 to 4.50 for P and from −3.70 to −0.58 for S.", "The polar mode at 17 cm⁻¹ is so soft that a small error in the forces would move it far.", "The lowest vibration at Γ, at 14i cm⁻¹, is too near zero to tell whether the crystal would distort.", "The remaining notes are on the crystal's structure and ground state.", "An estimate puts this formula's other structure higher. It rests on a stored DFT result in the DFT code's r²SCAN+D4, shifted by a fit to the scale of the DFT code's r²SCAN+rVV10. Only the shift depends on a structure that a learned potential relaxed.", "The ground state's band edges weren't searched for again with spin–orbit coupling, so its gap with that may be too wide."]}, "run_times": {"this_property": ["r²SCAN+rVV10 finite-difference Γ-point phonons with their ground state (48 atoms, 16 k-points): 9.2 min on 16 vCPUs (AMD EPYC).", "r²SCAN DFPT permittivity and Born charges with their ground state (48 atoms, 16 k-points, further k-points of its own for the field's response): 2.0 min on 16 vCPUs (AMD EPYC).", "Together these used 3.0 vCPU-hours."]}}